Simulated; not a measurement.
{"property": "binding of a point defect to a dislocation", "host": "Si", "host_structure": "diamond-cubic", "dislocation": "30° Shockley partial", "burgers_vector": "1/6⟨112⟩, 2.22 Å long", "line": "⟨110⟩", "glide_plane": "{111}", "form": "glide set, with its core atoms paired along the line", "defect": "interstitial Co", "series": ["Interstitials at the 30° Shockley partial in Si, by defect", "Interstitial Co at the dislocations of Si, by dislocation", "Interstitial Co at the 30° Shockley partial in diamond-cubic elements, by host"], "definition": "The defect's energy in the perfect crystal less that at its best place found at the core, each over the same cell without it, so that a positive value means attraction. The defect is defined by the atoms added and removed, and may take any shape. The main value has the Fermi level at the middle of each method's own gap, and on each side the charge that HSE06 makes stable there, among those found. The cores' own bands keep their filling.", "cell": "A periodic cell of 576 atoms, 15.4 Å long along the line, has two straight dislocations of opposite sign, joined by a ribbon of intrinsic stacking fault. Each lies 18 Å from the nearest other, and the cell was strained to cancel its mean stress, except along the line. One dislocation takes the defect.", "method": "Plane-wave PAW DFT in our DFT code, at 0 K, with no vibrations or spin–orbit coupling. Every run has a cutoff of 330 eV (the middle of its fade, and below the program's default for many elements) and Gaussian smearing of 0.01 eV. r²SCAN relaxed the structures, at its own lattice. The values in HSE06 and a dielectric-dependent r²SCAN hybrid (8.5% exact exchange, which is 1/ε∞ in r²SCAN) are single points on those. Each supercell's energy follows our DFT code's search for lower electronic states, magnetic ones included. The reference is a perfect supercell of 576 atoms with the same length along the line. Forces are under 0.02 eV/Å, at the k-point (¼, ¼, ¼). Charged cells have Kumagai and Oba's correction, with r²SCAN's static permittivity (a mean of 11.7), and the two cells are aligned by the potential at the atoms farthest from the cores. A charge counts only where our own test finds its carriers bound to the defect, and not spread through the cell or along a core. A carrier that only a hybrid's own relaxation would trap is missed.", "search": "At the core the learned potential PET-OMat made 96 relaxations, from unlike hollows and other places and from random leaps. At each charge of the main search another learned potential relaxed 76 starts. In 168 more in all, the interstitial had changed places with a near atom. DFT relaxed 18 structures: the lowest of those, and at other charges its own lowest, and some for their likeness to the crystal's best. The perfect crystal was searched likewise, with 12 in DFT. At the charge +1 HSE06 prefers a state at the core whose place or spin is like the crystal's, and which lies 0.06 eV above r²SCAN's best in r²SCAN, so every method takes that one.", "known_errors": "This kind of calculation missed its small check against measurements. In Si, r²SCAN binds neutral O 44% and neutral B 90% more strongly than measured, and neutral Au 53% more weakly, though measurements average over sites. A weaker check of sites, mostly against images of nitride alloys, passed with 9 of 10: in eight cases in GaN, AlN and diamond (four from one experiment) r²SCAN puts the solute on the observed side of the core, as its size alone would, and in GaN it picks the dislocation that gathers more Al, but not the one that gathers more Mg. Binding energies in other hosts, and the charge levels, are unchecked. In 15 repeats, a cell with 1.8 times the atoms changed r²SCAN's binding by 0.025 eV (3%) on average, and by up to 0.08 eV (20%) for a charged dopant in GaAs. In 5, a longer line changed it by 0.016 eV (1%) on average. In 29 random cases, two searches from different seeds, one twice as wide and neither with exchanges of atoms, gave main values within 0.05 eV in 25. For a vacancy and an interstitial in SiC they differed by 0.6 and 0.7 eV (19 and 66%). In 6 cases the energy at some charge differed by over 0.1 eV, so the other charges and the levels are less sure. On 67 bindings in 14 semiconductors, r²SCAN in VASP differed by 0.024 eV (2%) on average, and at most by 0.18 eV (43%), for Cu in InP. That leaves out five in which VASP ended in another spin state, and those in which it gave no value. In 58 tests of r²SCAN, PBEsol and RPBE on small cells, these settings gave forces within 0.5% of those at 600 eV with the default cores.", "doubts": ["Some of these results are doubtful; see the notes after them."], "charge": {"at_the_core": 1, "in_the_perfect_crystal": 1}, "binding_energy_eV": {"r²SCAN": 0.14, "HSE06": 0.1, "dielectric-dependent r²SCAN hybrid": 0.12}, "agreement": "All find attraction. They span 0.04 eV, or 33% of their mean size.", "by_charge": {"+3": {"r²SCAN at the core": "leaves holes in a band", "r²SCAN in the perfect crystal": "leaves holes in a band"}, "+1": {"r²SCAN at the core": "10 Si at 2.36–2.76 Å, 2.0 μB", "r²SCAN in the perfect crystal": "10 Si at 2.41–2.73 Å, 2.0 μB", "binding_eV": {"r²SCAN": 0.14, "HSE06": 0.1}}, "0": {"r²SCAN at the core": "6 Si at 2.23–2.43 Å, 1.0 μB", "r²SCAN in the perfect crystal": "10 Si at 2.39–2.72 Å, 1.0 μB", "binding_eV": {"r²SCAN": 0.64, "HSE06": 0.56}}, "−1": {"r²SCAN at the core": "7 Si at 2.16–2.42 Å, 0.0 μB", "r²SCAN in the perfect crystal": "6 Si at 2.27–2.37 Å, 0.0 μB", "binding_eV": {"r²SCAN": 0.92, "HSE06": 0.91}}, "−3": {"r²SCAN at the core": "leaves electrons in a band", "r²SCAN in the perfect crystal": "leaves electrons in a band"}}, "charge_levels": {"about": "Transitions between the charges that count, in eV above the perfect crystal's valence edge, so with no shallow, hydrogen-like ones. HSE06 has only the charges that r²SCAN makes stable in or near its gap, at the core or in the crystal. The core's are given only within the window in which the clean core stays neutral, as judged by the clean array's bands and by opening a bond to trap two carriers.", "r²SCAN": {"crystal's_gap": 0.77, "in_the_perfect_crystal": {"+1/0": 0.55}, "window": [0.14, 0.73], "at_the_core": {"0/−1": 0.53}, "binding_eV_with_the_Fermi_level_at_the_window's_ends": [0.23, 0.84]}, "HSE06": {"crystal's_gap": 1.15, "in_the_perfect_crystal": {"+1/0": 1.13}, "window": [0.16, 1.11], "at_the_core": {"+1/0": 0.67}, "binding_eV_with_the_Fermi_level_at_the_window's_ends": [0.1, 0.54]}}, "by_place": {"about": "r²SCAN's binding at each unlike place that it relaxed, with the charge +1 there and in the perfect crystal. It leaves out 2 where the defect didn't hold that charge or the other dislocation changed, which may be lower.", "columns": ["x from the core's middle (Å)", "y", "the clean site's volume (% over the crystal's)", "nearest atoms", "binding (eV)"], "rows": [[1.2, 4.6, -2.4, "10 Si at 2.36–2.76 Å", 0.14], [0.0, -1.3, 3.5, "6 Si at 2.29–2.46 Å", 0.2], [3.4, -1.4, 0.3, "7 Si at 2.19–2.70 Å", 0.16], [0.1, 5.4, -1.9, "10 Si at 2.39–2.79 Å", 0.07], [0.6, -4.1, 3.2, "9 Si at 2.38–2.87 Å", -0.03], [-1.0, 1.5, 1.6, "7 Si at 2.29–2.81 Å", -0.03]]}, "structures_in_r²SCAN": {"about": "Of the main states. Atoms are given in Å from the guest, with z along the line, and at the core y normal to {111}. The crystal's nearest neighbours are 2.36 Å apart. An interstitial's clean site is the six nearest atoms of the clean cell. A Löwdin charge depends on its basis, and suits only a comparison of the two places.", "clean_core": {"period_ang": 7.7, "in_7.70_ang_of_line": {"rings_of_3_4_5_or_7_atoms": {"5": 3}, "atoms_without_their_four_usual_neighbours": {}}, "shortest_and_longest_bonds_ang": {"Si–Si": [2.31, 2.46]}, "least_and_greatest_bond_angle_deg": [90, 126]}, "at_the_core": {"ang_from_the_core's_middle": 4.8, "side": "the extra half-plane's (compressed)", "clean_site's_Voronoi_volume_percent_over_the_crystal's": -2.4, "electron's_potential_energy_at_the_clean_site_over_the_far_atoms'_eV": 0.12, "nearest_atoms": "10 Si at 2.36–2.76 Å", "host_atoms_that_moved_over_0.3_bonds": 0, "Lowdin_charge_e": 0.75, "moment_added_to_the_cell_muB": 2.0, "guest's_Hirshfeld_moment_muB": 1.57, "charge_correction_eV": 0.06, "atoms": ["Co 0.00 0.00 0.00", "Si 0.03 2.36 0.01", "Si 1.16 -0.84 1.89", "Si -2.28 -0.74 0.12", "Si 1.12 -0.84 -2.02", "Si -1.11 -1.57 -1.78", "Si 1.14 1.52 1.92", "Si 1.13 1.52 -1.95", "Si -2.22 1.59 0.12", "Si -1.07 -1.58 1.96", "Si 2.19 -1.68 -0.11", "Si -1.12 -3.83 -1.15", "Si -1.07 -3.83 1.29"]}, "in_the_perfect_crystal": {"nearest_atoms": "10 Si at 2.41–2.73 Å", "host_atoms_that_moved_over_0.3_bonds": 0, "Lowdin_charge_e": 0.77, "moment_added_to_the_cell_muB": 2.0, "guest's_Hirshfeld_moment_muB": 1.61, "charge_correction_eV": 0.06, "atoms": ["Co 0.00 0.00 0.00", "Si 1.14 -0.80 1.97", "Si 1.14 -0.80 -1.97", "Si -2.28 -0.80 0.00", "Si 0.00 2.41 0.00", "Si 2.23 -1.58 0.00", "Si 1.12 1.58 1.93", "Si -2.23 1.58 0.00", "Si -1.12 -1.58 1.93", "Si 1.12 1.58 -1.93", "Si -1.12 -1.58 -1.93"]}}, "notes_on_the_results": {"doubts": ["The main values are for the charge and the state that HSE06 prefers at the core. At that charge r²SCAN's own best binds by 0.06 eV more, and it may prefer another charge, so the methods agree more than they otherwise would."]}, "run_times": ["r²SCAN relaxation of the host alone in the dipole's cell, with a search for lower electronic states, in our DFT code (576 atoms): 293 s on 32 vCPUs (AMD EPYC).", "a search of a defect's sites and shapes, with the learned potential PET-OMat, 2 runs (576 atoms): 359 to 418 s each on 16 vCPUs (AMD EPYC).", "r²SCAN relaxation of the defect in the dipole's cell, with a search for lower electronic states, in our DFT code, 16 runs (577 atoms): 1,063 to 2,722 s each on 32 vCPUs (AMD EPYC, Intel Xeon).", "relaxations with a learned potential, and not DFT, 16 runs (577 atoms): 4 to 19 s each on one shared H100.", "HSE06 single point of the defect in the dipole's cell, with a search for lower electronic states, in our DFT code, 3 runs (577 atoms): 71 to 137 s each on one H200.", "HSE06 single point of the host alone in the dipole's cell, with a search for lower electronic states, in our DFT code (576 atoms): 46 s on one H100.", "r²SCAN relaxation of carriers that the clean core traps, in the dipole's cell, with a search for lower electronic states, in our DFT code, 2 runs (576 atoms): 335 to 360 s each on 32 vCPUs (AMD EPYC).", "dielectric-dependent r²SCAN hybrid single point of the defect in the dipole's cell, with a search for lower electronic states, in our DFT code (577 atoms): 126 s on one H200.", "dielectric-dependent r²SCAN hybrid single point of the host alone in the dipole's cell, with a search for lower electronic states, in our DFT code (576 atoms): 57 s on one H200.", "r²SCAN relaxation of the host alone in the perfect supercell, with a search for lower electronic states, in our DFT code (576 atoms): 321 s on 32 vCPUs (AMD EPYC).", "r²SCAN relaxation of the defect in the perfect supercell, with a search for lower electronic states, in our DFT code, 12 runs (577 atoms): 973 to 2,432 s each on 32 vCPUs (AMD EPYC, Intel Xeon).", "HSE06 single point of the defect in the perfect supercell, with a search for lower electronic states, in our DFT code, 3 runs (577 atoms): 64 to 257 s each on one H200.", "HSE06 single point of the host alone in the perfect supercell, with a search for lower electronic states, in our DFT code (576 atoms): 47 s on one H100.", "dielectric-dependent r²SCAN hybrid single point of the defect in the perfect supercell, with a search for lower electronic states, in our DFT code (577 atoms): 80 s on one H200.", "dielectric-dependent r²SCAN hybrid single point of the host alone in the perfect supercell, with a search for lower electronic states, in our DFT code (576 atoms): 56 s on one H200.", "r²SCAN relaxation of the defect in the dipole's cell, with a search for lower electronic states, in our DFT code, 2 runs (577 atoms): 50 to 51 s each on one H100.", "HSE06 single point of the defect in the dipole's cell, with a search for lower electronic states, in our DFT code (577 atoms): 74 s on one H100.", "dielectric-dependent r²SCAN hybrid single point of the defect in the dipole's cell, with a search for lower electronic states, in our DFT code (577 atoms): 87 s on one H100."]}